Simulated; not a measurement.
{"formula": "Ba4PdBi", "space_group": "C2/c", "property": "plasma frequency and Fermi velocity", "method": {"name": "r²SCAN", "program": "The DFT code and BoltzTraP2 26.3.1", "known_error": "In our tests on 28 metals, its plasma frequencies missed the measured ones by 13% in the median and were mostly too high, most of all in the magnets Fe and FeSn, at 1.7 and 2.6 times the measured."}, "notes": ["BoltzTraP2 interpolated the bands from 5786 irreducible k-points. The sums over the Fermi surface are at 300 K, without spin–orbit coupling. The plasma frequency is Drude's, unscreened. All electrons are taken to have one mean free path λ, which isn't calculated. Correlations that make electrons heavier are left out.", "These are the figures of the magnetic order that is given, and can change much with that order."], "caution": "Some of these results are doubtful; see the notes after them.", "structure": {"cell": {"a": 10.513, "b": 16.879, "c": 8.049, "beta": 126.96}, "sites": [["Ba", "8f", 0.1468, 0.2126, 0.1462], ["Ba", "8f", 0.2544, 0.4691, 0.2602], ["Pd", "4e", 0, 1.0774, 0.25], ["Bi", "4e", 0, 0.6258, 0.25]], "relaxed_in": "r²SCAN", "starting_structure": "a calculated one from the Alexandria database"}, "values": {"plasma_frequency_eV": 1.35, "rms_fermi_velocity_1e5_m_per_s": 2.26, "resistivity_times_mean_free_path_1e-16_ohm_m2": 65.3, "lowest_plasma_frequency_eV": 1.09, "highest_plasma_frequency_eV": 1.5, "resistivity_times_mean_free_path_along_best_axis_1e-16_ohm_m2": 52.7, "resistivity_times_mean_free_path_along_worst_axis_1e-16_ohm_m2": 92.5, "spin_polarisation_of_current_percent": 4}, "ground_state": {"method": "r²SCAN", "program": "dft", "energy_above_hull_meV_per_atom": 81, "magnetic_order": "ferromagnetic", "kind_of_order_is_decided_in_this_method": false}, "notes_on_the_results": {"notes": ["Those differ slightly, which adds to the error of any difference between the runs, and can by itself fail a check.", "The plasma frequency is 1.50 eV at 6° from the normal to the ab plane, 1.42 along b and 1.09 at 6° from a, with a root mean square of 1.35.", "The resistivity times λ is 52.7 × 10⁻¹⁶ Ω m² at 11° from the normal to the ab plane, 62.1 along b and 92.5 at 11° from a, with a harmonic mean of 65.3.", "The mean plasma frequency is 0.97 eV for the majority spin and 0.93 eV for the minority spin, which add in squares. In these sums the two spins have 0.33 and 0.32 states per eV and atom, with root-mean-square velocities of 2.28 and 2.24 × 10⁵ m/s. With one relaxation time, the current's spin polarisation is 4%, in favour of the majority spin.", "The remaining notes are on the crystal's structure and ground state.", "The crystal's relaxation moved far from the starting structure.", "The magnetic order is undecided, since no order with opposed spins was tried. DFT often gives a metal weak moments that the real one lacks, so this one's may not be real."]}, "run_times": {"this_property": ["r²SCAN single point with band energies, 32 runs (12 atoms, 175 k-points, spin-polarised): from 1.7 min (bands at 48 k-points) to 5.5 min (bands at 723 k-points) on 16 vCPUs (Intel Xeon), summing to 1.9 h.", "r²SCAN single point with band energies, 21 runs (12 atoms, 175 k-points, spin-polarised): from 12 min (bands at 109 k-points) to 33 min (bands at 724 k-points) on 16 vCPUs, summing to 6.1 h.", "BoltzTraP2, band interpolation and Boltzmann transport, 5 runs (12 atoms, 14 bands): from 3 s (48 irreducible k-points) to 26 s (2,104 irreducible k-points) on 4 vCPUs, summing to 46 s.", "BoltzTraP2, band interpolation and Boltzmann transport (12 atoms, 14 bands, 5,786 irreducible k-points): 77 s on 32 vCPUs (AMD EPYC).", "Together these used 128 vCPU-hours."]}}